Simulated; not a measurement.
{"film": "amorphous Sn–Zn oxide (Sn:Zn = 1:2)", "defect": "one added H", "series": "Added H atoms in amorphous Sn–Zn oxide (Sn:Zn = 1:2), from site to site", "method": "Plane-wave PAW DFT in our DFT code, at the one k-point (¼, ¼, ¼) and at the film's own fixed lattice. r²SCAN found the structures, with the middle of a smooth cutoff at 330 eV in the searches and then at 540 eV. HSE06, DD-PBE0 and HISS are single points at those structures, at 510 eV. DD-PBE0 has 1/ε∞ = 0.269 of exact exchange, by the film's calculated ε∞, and HISS is a double range-separated hybrid. An even number of electrons was relaxed without spin, and then tested for a lower magnetic state in r²SCAN, but in the hybrids only at saddles with a narrow gap. \"HSE06, relaxed\" is no single point, but has each structure converged again in HSE06. At each charge DFT relaxed starting structures about the site, and for a full shell that stayed there a learned potential proposed more. The lowest form at the site was taken, which needn't be the lowest in the cell. Where hops were searched, it then settled, step by step, into any lower minimum that it reaches with its electrons kept, either over less than 0.2 eV or, if that minimum is no hop away, by a way no higher than its lowest hop. Values are for the settled form unless they say otherwise. H was searched throughout one sphere, of radius 3.5 Å about an O, so its forms lie at different places. At +1 it's a hydroxyl. At −1 it was searched as H⁻ on metal, and separately as a hydroxyl beside two electrons that metals trap within 4.2 Å of the H, and a level takes the lower of those in each method unless it says otherwise. That second search mostly began by drawing two metals together as the O between them made way, or by making room for a lone pair on any Sn, Sb or Ge. It had no learned potential, hops or settling, so how fast its form arises is unknown, and charge 0 wasn't started from it. A formation energy has the Fermi level at the conduction edge, counts O from ½O₂ and H from ½H₂ at rest, and has Kumagai and Oba's correction for a charge's images. A level (q/q′) is the Fermi level at which those charges tie. Levels are counted from the same method's conduction edge in the perfect cell, with its atoms at rest, so a negative one is in the gap and a positive one in the band. That edge is at Γ, from a 2×2×2 mesh. Electrons that spread over more than a quarter of the atoms are the band's, and give no value. Atoms' shares and charges, lengths and harmonic wavenumbers are r²SCAN's. A free energy adds the ideal gas and three modes for each atom that comes or goes, and no other change in the film's vibrations or edges. To see whether the glass itself had relaxed, each full shell's form was undone, with any missing O put back in the best of up to 25 holes. A form one hop away wasn't, and may include such a gain. It's the end of one of the lowest few hops, and others may end lower. A metal counts as bonded to O and to H within 2.6 and 2.35 Å for Sn and 2.5 and 2.25 Å for Zn. A bond to O is broken or made if it passes that by 0.15 Å on both sides. Coordinates are in Å from the O, the vacant site, the H or the middle of two H.", "film's_making": "The film is modelled by 6 cubic and periodic cells of 154 atoms, with no surface and no hydrogen of their own. They're fully oxidised (Sn at +4, Zn at +2), so no cation dopes them, and they have no carriers. A learned potential cooled each from a melt, at 30 K/ps from 1,900 to 700 K, at no pressure. Its cations began mixed at random, and cells so small can't show whether they would separate. 1 more of this film's cells was dropped for beginning to crystallise. r²SCAN relaxed the cells to zero pressure, though a cube keeps a shear stress, mostly of 1 to 2 GPa, and aged them: it put a vacancy (neutral, and +2) or a proton at each O, or a hydride beside each metal atom, relaxed, undid that and relaxed again, and kept forms that were over 0.04 eV lower with no O–O or metal–metal bond. A wider search can still find lower ones. A sputtered or ALD film isn't made so, and its structure may differ.", "known_errors": "A random sample of defects was repeated, across some tens of amorphous oxides of In or Sn with various other cations. At the same structures, 34 r²SCAN levels differed in VASP by 0.03 eV, and 70 formation energies by 0.05 (root mean squares; 2 and 4% of the gap). From each method's conduction edge, 136 levels lay on average 0.53 eV higher in r²SCAN than in the RPA with G₀W₀'s edge, and 0.38 higher in HSE06 (20 and 14% of G₀W₀'s gap). DD-PBE0's and HISS's differed from the RPA's by 2 and 4% of it (root mean squares), though their gaps are 19 and 23% wider. None of those was a one-electron level, or that of a hydroxyl's own search. At 16 sites in ten oxides with other cations than In, Ga and Zn, about 50% more starts were added to r²SCAN's search for a hydroxyl at −1. Fourteen kept their energy within 0.05 eV. One came out 0.09 eV higher, and one 0.74 lower, which lowers its level by about a third of r²SCAN's gap. The following tests are of the same methods in amorphous In–Ga–Zn oxides. At 34 sites r²SCAN's search was repeated with twice the effort and another seed. Of their 60 forms, 49 kept their energy within 0.05 eV. Seven came out lower, by up to 0.4 eV (about 30% of r²SCAN's gap), and four higher, by up to 0.75. Forms in five compositions were relaxed again in cells eight times as large, in r²SCAN at the lower cutoff and with no new search. Some bare vacancies then gave their electrons to the band, and fell by 0.4 to 1.5 eV (30% of r²SCAN's gap or more), so the small cell can hold forms that a film wouldn't. They were all three neutral ones whose filled level lay within 0.3 eV of the conduction edge, three of 13 from there to 0.7, and seven of nine at +1 within 0.6, but none of 13 deeper forms. With electrons kept at the defect, 39 levels moved by 0.05 eV (root mean square; 4% of that gap), and 81 formation energies by 0.06, but 20 others, in which more than five atoms move over 0.5 Å, by 0.18 (15%). Those tests were made before the hydroxyl was searched at −1. With about twice the starts its energy stayed within 0.05 eV at 17 of 24 sites, fell at six, by up to 0.3 eV (about 25% of r²SCAN's gap), and rose at one, by 0.4. A site then also starts from the whole cell's other minima, which lowered about one in eight, by a median of 0.3 eV and up to 1.2. Others may be missed by as much. In cells eight times as large, 20 forms with two electrons trapped beside one H were relaxed again too. Five of the nine whose filled level lay over r²SCAN's conduction edge or within 0.3 eV of it gave them to the band, but none of 11 deeper ones. With their electrons kept, their levels moved by 0.05 eV (root mean square; 3% of r²SCAN's gap). With the hydroxyl, 13 r²SCAN levels differed in VASP by 0.02 eV (2% of the gap), and 11 lay on average 0.57 eV over the RPA's, HSE06's 0.36 over, DD-PBE0's 0.04 under and HISS's 0.06 over (19, 12, 1 and 2% of G₀W₀'s gap). The correction for images puts its whole charge at the H, which by a model of two point charges lowers its level by about 0.02 eV.", "lab_check": "Nothing that this method gives for defects in this film has been checked against measurements. Against six measured amorphous oxides with Sn or Mg, HSE06's gaps were on average 31% too narrow, and HISS's and DD-PBE0's 12 and 15% off (root mean squares). What follows is of the same method in oxides of In, Ga and Zn alone. We found no measured thermodynamic level or formation energy of this defect in an amorphous film, so those and their trends with composition are unchecked. r²SCAN and HSE06 make H a shallow donor in crystalline ZnO, In₂O₃ and β-Ga₂O₃, as H or muonium is observed to be, while DD-PBE0 and HISS put its (+1/−1) level 0.3 eV under β-Ga₂O₃'s conduction edge. In dense amorphous InGaZnO₄ each method makes the lowest H⁺ stabler than the lowest H⁻ up to the conduction edge, in all eight cells, and in HSE06 no neutral atom was stable at any of 58 sites, as measured carriers and muons imply. A hydroxyl beside two trapped electrons, which was searched after that check, is stabler than the cell's lowest H⁺ at the edge in one of them in DD-PBE0 and HISS, and in none in r²SCAN or HSE06. With no bar set, H⁻'s filled level there (at the 50 or so sites where it stood out from the valence band) was on average 27% shallower in HSE06 than a measured state that grows with H but may be OH's, and 3 to 6% deeper in HISS and DD-PBE0. Five of hydrogen's harmonic wavenumbers in crystalline ZnO and In₂O₃ were 5.3% from measured ones in r²SCAN (root mean square, with the stretches' anharmonicity taken out), which just misses our bar of 5%. HSE06's gap of amorphous InGaZnO₄ is 21% under measured ones, and DD-PBE0's and HISS's are 8 to 9% over.", "cell": {"atoms": "Sn22 Zn44 O88", "side_Å": 12.62, "film's_density_g/cm³": 5.98}, "site": "cell 5, site 136, an O that was chosen at random, apart from its cell's others", "cell's_gap_eV": {"r²SCAN": 1.12, "HSE06": 2.26, "DD-PBE0": 3.14, "HISS": 3.18, "HSE06, relaxed": 2.33}, "calculated_static_permittivity_in_the_correction": 14.5, "charges": [{"charge": "+1", "starting_structures": "54, of which 17 went to another place or bonding", "hydrogen_is": "a hydroxyl", "hydrogen": [{"nearest_O_Å": 0.985, "next_O_Å": 1.85, "between_those_O_Å": 2.76, "nearest_O's_metals": "Sn at 2.02 Å (5 O), Zn at 2.02 Å (4 O)", "Bader_charge_e": 0.63}], "from_the_chosen_site_Å": 6.54, "film's_change": {"furthest_move": "O by 0.69 Å", "move_over_0.5_Å": "1 O", "bonds_broken": "1 Zn–O"}, "atoms_within_3.5_Å_xyz": "H 0.00 0.00 0.00; O 0.25 0.95 0.06; O 0.35 -1.74 -0.52; Zn 2.17 -1.07 -0.51; Sn 0.64 1.69 -1.77; Zn -0.38 1.79 1.79; O -0.41 -1.43 2.29; O -2.16 1.02 1.67; O 2.37 0.51 -1.67; Zn -0.16 -2.85 1.03; O 2.61 -0.97 1.47; O 1.35 1.19 2.73; O -1.71 -1.34 -2.52; Sn 1.29 -0.79 3.08; O -1.16 2.86 -1.57; Sn -0.11 -2.70 -2.20; Zn -2.27 -0.77 2.54", "H's_wavenumbers_cm⁻¹": [3352, 1088, 722], "formation_energy_eV": {"r²SCAN": -0.97, "HSE06": -0.79, "DD-PBE0": -0.42, "HISS": -0.51, "HSE06, relaxed": -0.74}, "of_which_the_images'_correction_in_r²SCAN_eV": 0.1, "to_add_for_a_free_energy_eV": {"for its H, against 0.05 bar of H₂": {"100 °C": 0.44, "250 °C": 0.56}}}, {"charge": "0", "searched_without": "any start from the hydroxyl beside trapped electrons, which with one electron may be a form too, and the lowest", "starting_structures": "2, of which 1 trapped their charge elsewhere in the film and 1 gave electrons to the conduction band", "no_form": "r²SCAN found none here, and the hybrids weren't tried."}, {"charge": "−1", "searched_as": "H⁻ on metal", "starting_structures": "45, of which 7 went to another place or bonding and 5 gave electrons to the conduction band", "hydrogen_is": "H on metal", "hydrogen": [{"nearest_O_Å": 2.502, "its_metals": "Sn at 1.75 Å (5 O)", "Bader_charge_e": -0.4}], "from_the_chosen_site_Å": 3.39, "film's_change": {"furthest_move": "O by 1.71 Å", "move_over_0.5_Å": "1 O and 1 Zn", "bonds_broken": "1 Sn–O", "bonds_made": "1 Zn–O"}, "atoms_within_3.5_Å_xyz": "H 0.00 0.00 0.00; Sn -1.74 -0.20 0.02; O 1.04 -0.13 -2.27; O -1.54 1.24 1.66; O 0.96 -2.41 0.52; Zn 1.04 -1.98 -1.42; O -1.65 -0.87 -2.01; O -1.87 1.62 -1.23; Sn 1.99 -1.20 1.63; O -1.97 -1.89 1.07; Zn 1.87 2.23 0.69; Zn -1.26 2.73 0.33; O 0.58 -0.72 3.00; Sn -0.66 0.75 -2.98; O 2.59 0.78 1.71; Zn -0.33 0.99 3.16; O 0.50 3.32 -0.12", "H's_wavenumbers_cm⁻¹": [1676, 767, 674], "highest_filled_Kohn–Sham_level_with_over_8%_on_H,_where_near_or_over_the_valence_edge_eV": {"HSE06": -2.2, "DD-PBE0": -3.07, "HISS": -3.02, "HSE06, relaxed": -2.25}, "formation_energy_eV": {"r²SCAN": 1.16, "HSE06": 0.95, "DD-PBE0": 0.56, "HISS": 0.61, "HSE06, relaxed": 0.89}, "of_which_the_images'_correction_in_r²SCAN_eV": 0.12, "a_lower_form_one_hop_away": {"hop": "from H on metal to a hydroxyl", "barrier_in_r²SCAN_eV": 0.7, "formation_energy_eV": {"r²SCAN": 0.88, "HSE06": 0.62, "DD-PBE0": 0.24, "HISS": 0.37, "HSE06, relaxed": 0.56}}, "to_add_for_a_free_energy_eV": {"for its H, against 0.05 bar of H₂": {"100 °C": 0.31}}}, {"charge": "−1", "searched_as": "a hydroxyl beside two trapped electrons", "starting_structures": "114, of which 12 went to another place or bonding, 52 gave electrons to the conduction band and 9 trapped their charge elsewhere in the film", "hydrogen_is": "a hydroxyl", "hydrogen": [{"nearest_O_Å": 0.978, "next_O_Å": 1.69, "between_those_O_Å": 2.56, "nearest_O's_metals": "Zn at 1.99 Å (5 O), Sn at 2.15 Å (3 O)", "Bader_charge_e": 0.61}], "trapped_electrons": {"of_the_highest_filled_level": "Sn with 3 O has 30% (and gains 0.99 e)"}, "from_the_chosen_site_Å": 3.24, "film's_change": {"furthest_move": "Sn by 2.32 Å", "move_over_0.5_Å": "1 Sn, 2 Zn and 4 O", "bonds_broken": "2 Sn–O and 3 Zn–O", "bonds_made": "1 Sn–O and 5 Zn–O"}, "atoms_within_3.5_Å_xyz": "H 0.00 0.00 0.00; O 0.20 0.26 0.92; O 0.30 -1.10 -1.25; O -0.66 1.70 -1.45; Zn -1.16 -0.48 2.17; Sn -0.15 2.35 1.22; Sn 1.86 -1.90 -0.13; Zn -1.23 -2.32 -0.69; Sn 0.36 0.37 -2.67; O -1.95 -2.17 1.14; Zn 2.76 1.46 -0.39; O -3.24 0.31 -0.18; O 3.26 -0.42 -0.25; Zn -2.48 1.94 -0.99; O 1.95 1.64 -2.19; O 0.34 -3.36 0.13; O -0.32 1.47 3.10", "H's_wavenumbers_cm⁻¹": [3421, 1024, 852], "trapped_electrons'_Kohn–Sham_level_eV": {"r²SCAN": -0.53, "HSE06": -1.21, "DD-PBE0": -2.02, "HISS": -1.76, "HSE06, relaxed": -1.26}, "formation_energy_eV": {"r²SCAN": 0.32, "HSE06": 0.17, "DD-PBE0": -0.18, "HISS": 0.13, "HSE06, relaxed": 0.12}, "of_which_the_images'_correction_in_r²SCAN_eV": 0.04, "relaxed_at_+1,_in_r²SCAN_at_the_lower_cutoff": {"over_the_form_given_at_+1_eV": 1.34, "film's_furthest_atom_from_its_first_place_Å": 2.35}}], "level_(+1/−1)_from_the_conduction_edge_eV": {"r²SCAN": 0.65, "HSE06": 0.48, "DD-PBE0": 0.12, "HISS": 0.32, "HSE06, relaxed": 0.43}, "that_level_with_each_form_at_−1_eV": {"searched as H⁻ on metal": {"r²SCAN": 1.07, "HSE06": 0.87, "DD-PBE0": 0.49, "HISS": 0.56, "HSE06, relaxed": 0.82}, "searched as a hydroxyl beside two trapped electrons": {"r²SCAN": 0.65, "HSE06": 0.48, "DD-PBE0": 0.12, "HISS": 0.32, "HSE06, relaxed": 0.43}}, "that_level_with_the_lower_forms_one_hop_away_eV": {"r²SCAN": 0.65, "HSE06": 0.48, "DD-PBE0": 0.12, "HISS": 0.32, "HSE06, relaxed": 0.43}, "stable_charge_at_the_conduction_edge,_before_any_hop": {"r²SCAN": "+1", "HSE06": "+1", "DD-PBE0": "+1", "HISS": "+1", "HSE06, relaxed": "+1"}, "those_methods_agree_on_it": true, "notes": ["At charge +1, it settled outside the places or the bonding that were searched, and the values are for where it went.", "In the second form at −1, a start whose charge was trapped further off, and so doesn't count as this defect's, lay 1.1 eV lower in the search.", "In the second form at −1, the film doesn't go back once the defect is undone, but in r²SCAN stays 1.25 eV over where it began."], "note_on_the_runs": "A run of rough relaxations has up to four, with the time of all and the steps of the longest.", "run_times": ["rough r²SCAN relaxations of a search, in our DFT code, 64 runs (154 to 155 atoms): 69 to 2,563 s each on 4 vCPUs (AMD EPYC, Intel Xeon).", "relaxations with a learned potential, and not DFT, 2 runs (155 atoms): 5 to 6 s each on one shared H100.", "r²SCAN relaxation and single point, in our DFT code, 5 runs (154 to 155 atoms): 151 to 401 s each on 8 vCPUs (AMD EPYC, Intel Xeon).", "single points in HSE06, DD-PBE0, HISS, with the search for lower states, in our DFT code, 4 runs (154 to 155 atoms): 36 to 51 s each on one H100.", "HSE06 relaxation and single point, in our DFT code, 4 runs (154 to 155 atoms): 20 to 22 s each on one H100.", "r²SCAN force constants by finite differences, in our DFT code, 3 runs (155 atoms): 308 to 1,033 s each on 8 vCPUs (AMD EPYC, Intel Xeon).", "the molecule H₂ in each method, in our DFT code (2 atoms): 237 s on 8 vCPUs (Intel Xeon).", "single points in r²SCAN, HSE06, DD-PBE0, HISS, with the search for lower states, in our DFT code (154 atoms): 103 s on one H100.", "single points in HSE06, with the search for lower states, in our DFT code (154 atoms): 34 s on one H100."]}